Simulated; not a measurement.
{"formula": "BaSiTeO6", "space_group": "P-31c", "property": "orbital make-up of the electronic states", "method": {"name": "r²SCAN, with Löwdin's projections of the states", "program": "our DFT code", "known_error": "In our tests on 61 crystals, our DFT code and VASP agreed within 0.05 eV on a centre and 1 point on a share nine times in ten, but another choice of orbitals often changes a share by 10 to 60% of itself, and typically moves a centre by 0.1 eV, or by 0.3 for an early metal's d and 0.7 for a metal's p."}, "notes": ["Our DFT code projects the states on free atoms' orbitals, made orthogonal by Löwdin's method, and our own script averages over energy, so counts and shares are approximate.", "A shell's centre is the mean energy of the middle 80% of its filled states, over all its element's atoms, and its marks are the means around their 10% and 90% points. Its count includes its share of the bonds, so a formally empty shell has one too.", "What a shell has below the lowest energy that is counted, as in the 2s bands of N, O and F, is left out, so its count can be short.", "Energies are from the valence-band top, and states are counted down to −12 eV, or −17 for Ba 5p and Te 5s. A shell may have gaps between its marks, so its centre is a mean and needn't be a level. Weight in a distant band can pull a mark far out, and the centre too.", "The shares of the highest filled and the lowest empty state are means over any states that are degenerate with them. Those within 0.3 eV can differ, since a flatter band nearby can outweigh that state.", "The rest of the states lies in shells that aren't named, such as most elements' outer s, or in no orbital, as between the atoms. At the lowest empty state it is so large that the named shells are a poor description. Most metals' empty p shells aren't projected on, so their neighbours' counts and shares take in part of that weight.", "The empty d shell of Ba is projected on for the shares, and not for the counts.", "The d shell of Ba is wide enough to take in part of the neighbours' states, so its weight in the filled states can be too high.", "These states are calculated without spin–orbit coupling, which would split Ba 5p and Te 5p.", "The remaining notes are on the crystal's structure and ground state.", "The gap in r²SCAN is typically 20 to 30% too narrow, by our tests."], "values": {"filled_shells": {"Ba 5p": {"electrons_per_atom": 5.9, "centre_eV": -9.61, "lower_mark_eV": -9.9, "upper_mark_eV": -8.0}, "Si 3p": {"electrons_per_atom": 0.9, "centre_eV": -4.19, "lower_mark_eV": -6.0, "upper_mark_eV": -2.6}, "Te 5s": {"electrons_per_atom": 0.8, "centre_eV": -9.14, "lower_mark_eV": -10.1, "upper_mark_eV": -7.1}, "Te 5p": {"electrons_per_atom": 1.3, "centre_eV": -4.84, "lower_mark_eV": -5.9, "upper_mark_eV": -2.7}, "O 2p": {"electrons_per_atom": 5.1, "centre_eV": -2.03, "lower_mark_eV": -5.7, "upper_mark_eV": -0.2}}, "shares_within_0.3_eV_of_the_valence_band_top_percent": {"O 2p": 96, "Ba 5d": 1, "the rest": 3}, "shares_within_0.3_eV_of_the_conduction_band_bottom_percent": {"O 2p": 38, "Te 5s": 28, "the rest": 34}, "shares_of_the_highest_filled_state_percent": {"O 2p": 96, "the rest": 3}, "shares_of_the_lowest_empty_state_percent": {"O 2p": 33, "Te 5s": 25, "the rest": 41}}, "structure": {"cell": {"a": 4.981, "c": 11.694}, "sites": [["Ba", "2b", 0, 0, 0], ["Si", "2c", "1/3", "2/3", 0.25], ["Te", "2d", "2/3", "1/3", 0.25], ["O", "12i", 0.0186, 0.3964, 0.1603]], "relaxed_in": "r²SCAN", "starting_structure": "a calculated one from the Alexandria database"}, "ground_state": {"method": "r²SCAN", "program": "our DFT code", "energy_above_hull_meV_per_atom": 18, "magnetic_order": "none"}, "notes_on_the_results": {"notes": ["The highest energy at which Ba 5p holds most of the states is −9.32 eV, with no empty range between that and the next filled states."]}, "run_times": {"this_property": ["Our DFT code, r²SCAN single point with density of states, 2 runs (18 atoms, 108 k-points, 845-point k-mesh for the density of states): 11 to 14 s each on 16 vCPUs (AMD EPYC).", "Of these, the runs added for the analysis of the shells (methods run: r²SCAN) used 2.9 vCPU-minutes.", "Of these, the runs added for the analysis of the band edges (methods run: r²SCAN) used 3.7 vCPU-minutes.", "A calculation may also rest on runs that weren't added for it."]}}